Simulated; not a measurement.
{"formula": "Zr3N4", "space_group": "Pnma", "property": "point defect", "of": {"defect": "Si on N's site", "site": ["N", "4c", 0.006, 0.25, 0.7745]}, "method": {"name": "DD-RSH-CAM supercell at one k-point, with the atoms held where r²SCAN left them after a search in PBEsol, and corrected for its size", "program": "VASP 6.6.1, with our DFT code for the band gap and the permittivities, and pydefect 0.10.1 for the correction", "known_error": "Four deep acceptors' levels were 0.4 to 1.2 eV deeper than measured."}, "notes": ["The remaining notes are on the crystal's structure and ground state.", "The gap in r²SCAN is typically 20 to 30% too narrow, by our tests."], "caution": "Some of these results are doubtful; see the notes after them.", "structure": {"cell": {"a": 9.797, "b": 3.282, "c": 10.817}, "sites": [["Zr", "4c", 0.0691, 0.25, 0.1249], ["Zr", "4c", 0.1069, 0.25, 0.5935], ["Zr", "4c", 0.2308, 0.25, 0.8529], ["N", "4c", 0.006, 0.25, 0.7745], ["N", "4c", 0.2624, 0.25, 0.2151], ["N", "4c", 0.3567, 0.25, 0.4819], ["N", "4c", 0.397, 0.25, 0.9723]], "relaxed_in": "r²SCAN", "starting_structure": "a calculated one from the Materials Project"}, "values": {"host_band_gap_eV": 1.97, "stable_charges": null, "transition_levels": [{"charges": "+3/-1", "above_valence_band_eV": null, "below_conduction_band_eV": null}]}, "ground_state": {"method": "r²SCAN", "program": "our DFT code", "energy_above_hull_meV_per_atom": 0, "magnetic_order": "none"}, "notes_on_the_results": {"notes": ["Charges from +3 to −1 were calculated, in a supercell of 84 atoms whose images lie 9.8 Å apart. There, at one mean-value k-point, away from Γ, VASP relaxed 16 defect structures with PBEsol, and then, with r²SCAN, the best at each charge that the defect held. A relaxation stops, often at its first step in the second functional, once it is predicted to gain under 4 meV more in the first or 8 meV in the second, and that gain is counted. One that runs out of steps may have up to 50 meV left. The size correction (after Kumagai and Oba) uses a static permittivity of 46 to 70 by axis. Of three sites it is on the one that is lowest at a charge of −1, by 0.26 and 0.83 eV in PBEsol. Its other charges were started only there, and on another site its levels may differ. Of the four sites that N has, only three were calculated.", "VASP then ran DD-RSH-CAM on five of the defect's structures and on the perfect cell, with the atoms held. Those are the states that were stable in r²SCAN or might become so, and the hybrid hasn't tested any other charge. The valence-band top is the perfect cell's highest level, moved by r²SCAN's step from its k-point to the true top, and the gap of 2.0 eV is DD-RSH-CAM's by our DFT code. DD-RSH-CAM's share of exact exchange falls from 100% at short range to 10% at long range, which is the inverse of the crystal's electronic permittivity, and is half way between at 0.3 Å. Where a band edge is made of d levels whose shell isn't full, DD-RSH-CAM's gap can be far too wide: by 1 to 3 eV in the monoxides from MnO to NiO (Liu et al., 2020, J. Phys.: Condens. Matter 32, 015502). In our tests it is 0.7 eV too wide in TiO₂, whose shell is empty, and in LiCoO₂, whose cobalt has no moment, it is 6.5 eV where HSE06 gives 4.2.", "As the Fermi level rises through the gap, the defect's charge seems to go from +3 to −1. (+3/−1) isn't settled: at a charge of +2, its electron might trap itself in so polar a crystal, and no distortion that would trap it was calculated. Whatever that state's energy, the charges +3 and +1 cross 1.80 eV above the valence-band top and 0.17 eV below the conduction-band bottom. The charge of −1 may not be stable at all, since the state at a charge of +2 may lie lower.", "Counting from the valence-band top, the study from r²SCAN's energies, in HSE06's gap of 2.0 eV, has (+3/+1) at 1.74 eV; (+1/0) at 1.98 eV. That puts (+3/+1) 0.25 eV and (+1/0) 0.00 eV below HSE06's conduction-band bottom.", "At a charge of −1, it has 1 N at 1.85 Å, where N had 4 Zr at 2.10 to 2.36 Å (of which 4 Zr are now 2.44 to 3.00 Å away), and lies 0.8 Å off the site. At a charge of +3, it has 2 N at 1.76 to 1.89 Å, where N had 4 Zr at 2.10 to 2.36 Å (of which 4 Zr are now 2.50 to 3.83 Å away), and lies 1.6 Å off the site.", "At a charge of −1 a carrier has a wide orbital, which in so small a cell gains up to 0.19 eV too much by exchange with itself, so it may be bound that much less.", "Not every starting structure settled in the search for a distortion that traps an electron at a charge of +1, so a lower state at a charge of 0 may have been missed.", "These further numbers aren't settled. By DD-RSH-CAM's own states, at +3, +2, +1, 0 and −1, (+3/−1) lies 0.22 eV below the conduction-band bottom, and (+3/+2) lies 0.17 eV inside the conduction band. The energy of so spread an electron depends on the cell. At its one k-point, the perfect crystal's lowest empty level lies 0.21 eV above the conduction-band bottom, and the electron gains up to 0.19 eV by exchange with itself.", "No charge more positive than +3 was calculated, though it may reach one, so a level may be missing. Only the nearest neighbours are listed, so longer bonds may be left out."]}, "run_times": {"this_property": ["Our DFT code, r²SCAN DFPT permittivity and Born charges with their ground state (28 atoms, 84 k-points, further k-points of its own for the field's response): 59 s on 16 vCPUs (AMD EPYC).", "Our DFT code, RPA@r²SCAN dielectric matrix at one q-point with its ground state (28 atoms, 3 k-points, 1,451 empty bands, 150 eV screening cutoff): 42 s on 16 vCPUs (AMD EPYC).", "Our DFT code, DD-RSH-CAM single point (28 atoms, 48 k-points): 4.2 min on 16 vCPUs (AMD EPYC).", "Our DFT code, DD-RSH-CAM's screened stand-in single point with band energies (28 atoms, 48 k-points, bands at 1 k-point): 4.5 min on 16 vCPUs (AMD EPYC).", "Our DFT code, r²SCAN single point (28 atoms, 32 k-points): 14 s on 4 vCPUs (AMD EPYC).", "Our DFT code, HSE06 single point with band energies (28 atoms, 48 k-points, bands at 1 k-point): 4.0 min on 16 vCPUs (AMD EPYC).", "Our DFT code, r²SCAN single point with band energies (28 atoms, 81 k-points, bands at 4 k-points): 9 s on 16 vCPUs (AMD EPYC).", "Our DFT code, r²SCAN DFPT Γ-point phonons, permittivity and Born charges with their ground state (28 atoms, 84 k-points, further k-points of its own for the field's response): 3.0 min on 16 vCPUs (AMD EPYC).", "pydefect, finite-size charge corrections, 21 runs: 2 to 3 s each on 4 vCPUs (AMD EPYC), summing to 49 s.", "Its runs, timed or not, include those on the perfect crystal, and the semilocal search for the defect's structures."]}}